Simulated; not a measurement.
{"material": "amorphous In₅₀Ga₃₀Ge₂₀ oxide", "nominal_atomic_percent": {"Ga": 11.54, "Ge": 7.69, "In": 19.23, "O": 61.54}, "how_its_cells_were_made": "The learned potential PET-MAD-S 1.6 cooled 6 melts of about 100 atoms (starting temperature 3300 to 4000 K) at 73 to 88 K/ps, with its pressure corrected to DFT's, to 45% of their starting temperature, and then to 300 K in a few ps. VASP, in r²SCAN+rVV10 without spin, then relaxed each glass's atoms and volume at 0 K. Springs kept the hot anions from pairing. So fast a quench leaves more disorder than a real glass has, and the composition may really crystallise or unmix.", "cell": "Number 3 of 6. One cell's values scatter about the glass's.", "atoms_in_the_cell": {"Ga": 11, "Ge": 8, "In": 19, "O": 61}, "structure": {"method": "A learned potential's quench, last relaxed in r²SCAN+rVV10 by our DFT code.", "cubic_cell_side_angstrom": 10.71, "positions_angstrom": {"Ga": [[0.52, 3.47, 4.07], [9.59, 2.34, 9.08], [5.67, 9.91, 8.02], [1.39, 8.68, 9.25], [4.0, 4.23, 7.51], [2.88, 0.11, 7.6], [5.56, 7.5, 0.08], [8.78, 6.06, 2.59], [7.09, 0.67, 5.08], [3.45, 2.63, 2.58], [6.07, 5.09, 2.28]], "Ge": [[5.92, 1.27, 2.47], [0.55, 7.01, 3.54], [4.45, 4.24, 0.22], [2.96, 6.46, 9.41], [0.92, 2.75, 6.94], [1.14, 0.8, 1.21], [9.77, 8.67, 1.05], [1.77, 0.45, 4.44]], "In": [[7.7, 10.64, 10.54], [9.14, 4.76, 7.11], [4.44, 9.92, 4.98], [7.94, 7.86, 5.63], [6.57, 2.08, 7.56], [10.13, 10.26, 6.69], [6.54, 8.49, 2.81], [1.49, 6.07, 6.5], [7.66, 4.89, 9.95], [3.48, 5.54, 3.74], [4.41, 10.56, 0.19], [6.66, 4.03, 4.92], [2.06, 3.07, 9.69], [9.38, 0.15, 3.3], [8.83, 2.9, 1.63], [8.13, 7.89, 8.76], [4.86, 7.31, 6.51], [10.67, 5.94, 10.34], [2.55, 8.69, 1.89]], "O": [[9.13, 9.18, 10.08], [0.7, 2.05, 0.13], [4.32, 6.05, 10.54], [7.7, 5.67, 6.0], [10.4, 10.56, 1.46], [10.11, 1.51, 7.43], [0.05, 8.44, 2.65], [7.72, 1.49, 2.77], [2.32, 3.81, 3.58], [0.62, 8.07, 0.12], [3.23, 6.55, 5.48], [2.27, 10.32, 0.52], [6.59, 8.29, 7.3], [1.24, 9.91, 7.95], [6.0, 9.17, 9.94], [6.7, 6.62, 9.54], [7.19, 0.35, 8.5], [6.48, 6.78, 1.59], [4.27, 0.33, 8.85], [7.63, 2.34, 5.65], [3.1, 8.18, 9.86], [2.1, 1.83, 7.98], [8.76, 1.72, 10.55], [1.75, 1.33, 2.81], [8.06, 3.42, 8.41], [5.76, 0.4, 6.34], [3.0, 0.55, 5.73], [3.34, 2.88, 0.7], [10.49, 5.44, 3.16], [9.23, 6.91, 0.99], [3.96, 6.06, 7.96], [8.43, 10.14, 5.1], [9.26, 6.04, 8.77], [5.38, 2.77, 3.34], [0.36, 7.21, 5.24], [4.26, 4.76, 1.96], [4.15, 3.61, 9.24], [2.69, 9.68, 3.76], [4.66, 8.72, 1.47], [5.43, 3.6, 6.67], [2.27, 4.15, 6.94], [10.11, 2.39, 3.13], [7.79, 4.5, 2.8], [8.25, 7.44, 3.66], [8.21, 9.49, 1.81], [9.33, 8.43, 7.12], [4.05, 9.19, 7.05], [6.06, 10.59, 3.66], [1.92, 5.19, 10.22], [6.21, 4.04, 0.51], [1.38, 6.92, 8.41], [2.16, 6.86, 2.77], [5.55, 5.52, 4.08], [9.39, 4.36, 0.28], [0.17, 3.61, 8.5], [6.13, 0.94, 0.72], [4.16, 0.89, 2.22], [1.09, 2.07, 5.27], [0.23, 10.38, 4.73], [5.72, 8.23, 4.76], [0.01, 4.2, 5.88]]}}, "density": {"method": "The volume that VASP's r²SCAN+rVV10 gave after the learned potential's quench.", "known_error": "It was 4% from the measured density (root mean square) in 45 oxide glasses and dense films.", "g_per_cm3": 6.09}, "thermal_conductivity": {"method": "Calculated by the harmonic theory of Allen and Feldman, in r²SCAN+rVV10 without spin, by our plane-wave PAW DFT code. That relaxed the cell's atoms again at its volume, to 0.003 eV/Å, and found its force constants by perturbation theory, at 500 eV and Γ. They were interpolated to 4×4×4 wavevectors, with the long-ranged forces of the Born charges. A mode's diffusivity sums its couplings to the others by the heat flux, and we gave that sum's delta function a Gaussian's standard deviation of 1.1 meV, which is four spacings of the lower half of the modes. The modes have Bose–Einstein statistics, and the structure is frozen at every temperature. Anharmonicity, the long free paths of sound waves, any electrons' heat and a film's interfaces are left out.", "known_error": "It usually reads low, and it failed its check on films. For about 55 bulk oxide glasses at room temperature, it gave a median 0.8 of the measured value, and 0.65 to 1.1 for eight in ten. About a quarter of those were measured as diffusivities, which we multiplied by our own heat capacities. For 19 oxide and nitride films the median was 0.8 too, but that range was 0.5 to 1.6, and it predicted the changes between one laboratory's films no better than assuming none. In–Zn and In–Ga–Zn oxides read 0.45 to 0.75, and no oxide of Hf or Zr could be checked. Other temperatures are nearly unchecked, and the cold values can be much lower still, as Si₃N₄'s was at 100 K.", "at_300_k_w_per_m_k": 0.786, "along_x_y_and_z_at_300_k_w_per_m_k": [0.834, 0.736, 0.787], "by_temperature_w_per_m_k": {"100 K": 0.432, "150 K": 0.569, "200 K": 0.667, "250 K": 0.736, "300 K": 0.786, "400 K": 0.847, "500 K": 0.881, "600 K": 0.901}}, "dielectric_response": {"method": "Perturbation theory in r²SCAN+rVV10 by our DFT code, on a shifted 2×2×2 mesh, with the ions' part from the harmonic modes at Γ. One soft mode can dominate that part in a cell.", "known_error": "These weren't themselves checked against measurements. In 356 oxide cells both constants were a median 2% above those of a method in VASP, whose static constant erred by about 25% against measured oxides. That one was 1.6 to 1.8 times too high for five of nine films with much La or Zr, and only 0.4 to 0.6 of the four highest measured constants, those of Nb₂O₅, SrTa₂O₆, LaLuO₃ and a bismuth borate.", "electronic_dielectric_constant": 4.03, "static_dielectric_constant": 14.3, "mean_born_charges_e": {"Ga": 3.04, "Ge": 3.67, "In": 3.28, "O": -2.05}}, "run_times": ["r²SCAN+rVV10 relaxation, perturbation theory with a field and Allen–Feldman sums in our DFT code (99 atoms): 606 s on 16 vCPUs (AMD EPYC)."]}